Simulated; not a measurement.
{"formula": "OsSb2", "space_group": "Pnnm", "property": "the gap and the moments in a hybrid functional", "method": {"name": "a hybrid functional, starting from the crystal as relaxed in r²SCAN", "program": "dft", "settings": {"hybrid": "B3LYP"}, "run_in": "B3LYP", "as_run": ["The DFT code calculated the crystal as relaxed in r²SCAN, with no atom moved, in B3LYP, which has 20% exact exchange at every range, with parameters fitted to molecules."], "in_general": "Bands and any moments are made self-consistent in the hybrid from the ground state's magnetic order, with atoms held and without spin–orbit coupling. The less a crystal screens, the more exact exchange it needs. In our tests against 125 nonmagnetic solids' measured gaps, HSE06 was mostly nearer where PBE0 gave under 5 eV, which averaged 0.5 too wide. PBE0 was nearer above. Beyond 6.5 eV both fell short. The DFT code gives the levels and the moments, and our own scripts find the band edges among them."}, "notes": ["The DFT code calculated the crystal as relaxed in r²SCAN, with no atom moved, in B3LYP, which has 20% exact exchange at every range, with parameters fitted to molecules."], "values": {"band_gap_by_B3LYP_in_eV": 1.25}, "structure": {"cell": {"a": 5.967, "b": 6.723, "c": 3.243}, "sites": [["Os", "2a", 0, 0, 0], ["Sb", "4g", 0.1819, 0.3589, 0]], "relaxed_in": "r²SCAN", "starting_structure": "a measured one from the Crystallography Open Database"}, "notes_on_the_results": {"notes": ["Band gap (B3LYP): 1.25 eV, indirect, from the zone-boundary point k = (0.5, 0.5, 0.5) to a point near k = (0, 0, 0.25). The least direct gap is 1.82 eV, at a point near k = (0, 0.23, 0.25). r²SCAN's own gap is 0.50 eV, and its least direct gap is 0.95 eV. Here k is in the reciprocal axes of the conventional cell."]}, "run_times": {"this_calculation": ["B3LYP single point (6 atoms, 108 k-points): 12 s on 16 vCPUs (AMD EPYC).", "B3LYP single point with band energies (6 atoms, 108 k-points, bands at 10 k-points): 23 s on 16 vCPUs (AMD EPYC).", "Together these used 9.3 vCPU-minutes."]}}